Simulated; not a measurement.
{"formula": "Ca5ZnO6", "space_group": "C2/m", "property": "point defect", "of": {"defect": "interstitial H"}, "method": {"name": "DD-RSH-CAM supercell at one k-point, with the atoms held where r²SCAN left them after a search in PBEsol, and corrected for its size", "program": "VASP 6.6.1, with our DFT code for the band gap and the permittivities, and pydefect 0.10.1 for the correction", "known_error": "Hydrogen's levels were 0.13 eV from measured ones on average in eight semiconductors, though in wide gaps it came out deep where a shallow state is also seen."}, "notes": ["Charges from +1 to −1 were calculated, in a supercell of 72 atoms whose images lie 10.0 Å apart. There, at one mean-value k-point, away from Γ, VASP relaxed twelve defect structures with PBEsol, and then, with r²SCAN, the best at each charge that the defect held. A relaxation stops, often at its first step in the second functional, once it is predicted to gain under 4 meV more in the first or 8 meV in the second, and that gain is counted. One that runs out of steps may have up to 50 meV left. The size correction (after Kumagai and Oba) uses a static permittivity of 27 to 72 by axis.", "Only its likeliest places were calculated, so a lower one may have been missed. Only the nearest neighbours are listed, so longer bonds may be left out.", "In our tests on nine oxides of Zn, Cd or main-group metals, DD-RSH-CAM's gap was always wider than the measured one, by 0.7 eV on average. So this gap may be too wide, and levels may lie nearer one edge or both than is given.", "The remaining notes are on the crystal's structure and ground state.", "The gap in r²SCAN is typically 20 to 30% too narrow, by our tests."], "structure": {"cell": {"a": 5.769, "b": 10.009, "c": 5.758, "beta": 109.37}, "sites": [["Ca", "2a", 0, 0, 0], ["Ca", "4g", 0, 0.3361, 0], ["Ca", "4h", 0, 0.1672, 0.5], ["Zn", "2d", 0, 0.5, 0.5], ["O", "4i", 0.2589, 0, 0.7417], ["O", "8j", 0.2444, 0.3381, 0.7465]], "relaxed_in": "r²SCAN", "starting_structure": "a calculated one from the Alexandria database"}, "values": {"host_band_gap_eV": 6.57, "stable_charges": [1, -1], "transition_levels": [{"charges": "+1/-1", "above_valence_band_eV": 4.9, "below_conduction_band_eV": 1.66}]}, "ground_state": {"method": "r²SCAN", "program": "our DFT code", "energy_above_hull_meV_per_atom": 58, "magnetic_order": "none"}, "notes_on_the_results": {"notes": ["VASP then ran DD-RSH-CAM on three of the defect's structures and on the perfect cell, with the atoms held. Those are the states that were stable in r²SCAN or might become so, and the hybrid hasn't tested any other charge. The valence-band top is the perfect cell's highest level, moved by r²SCAN's step from its k-point to the true top, and the gap of 6.6 eV is DD-RSH-CAM's by our DFT code. DD-RSH-CAM's share of exact exchange falls from 100% at short range to 27% at long range, which is the inverse of the crystal's electronic permittivity, and is half way between at 0.3 Å.", "As the Fermi level rises through the gap, the defect's charge goes from +1 to −1. (+1/−1) lies 4.90 eV above the valence-band top and 1.66 eV below the conduction-band bottom. It takes more than one electron at once (negative U), and there the charge 0 lies 0.50 eV higher.", "Counting from the valence-band top, the study from r²SCAN's energies, in HSE06's gap of 5.1 eV, has (+1/−1) at 3.73 eV. That puts (+1/−1) 1.41 eV below HSE06's conduction-band bottom.", "At a charge of +1, it has 1 O at 0.97 Å. At a charge of −1, it has 1 Zn at 1.52 Å and 1 Ca at 2.35 Å."]}, "run_times": {"this_property": ["Our DFT code, r²SCAN DFPT permittivity and Born charges with their ground state (12 atoms, 4×4×4 k-mesh, further k-points of its own for the field's response): 17 s on 16 vCPUs (AMD EPYC).", "Our DFT code, RPA@r²SCAN dielectric matrix at one q-point with its ground state (12 atoms, 5 k-points, 654 empty bands, 150 eV screening cutoff): 7 s on 16 vCPUs (AMD EPYC).", "Our DFT code, DD-RSH-CAM single point (12 atoms, 36 k-points): 29 s on 16 vCPUs (AMD EPYC).", "Our DFT code, DD-RSH-CAM's screened stand-in single point with band energies (12 atoms, 36 k-points, bands at 4 k-points): 54 s on 16 vCPUs (AMD EPYC).", "Our DFT code, r²SCAN single point (12 atoms, 4×4×4 k-mesh): 4 s on 4 vCPUs (AMD EPYC 9R45).", "Our DFT code, HSE06 single point with band energies (12 atoms, 36 k-points, bands at 4 k-points): 48 s on 16 vCPUs (AMD EPYC).", "Our DFT code, r²SCAN single point with band energies (12 atoms, 5×5×5 k-mesh, bands at 4 k-points): 12 s on 4 vCPUs (AMD EPYC).", "Our DFT code, r²SCAN DFPT Γ-point phonons, permittivity and Born charges with their ground state (12 atoms, 4×4×4 k-mesh, further k-points of its own for the field's response): 31 s on 16 vCPUs (AMD EPYC).", "pydefect, finite-size charge corrections, 14 runs: 2 to 4 s each on 4 vCPUs, summing to 43 s.", "Its runs, timed or not, include those on the perfect crystal, and the semilocal search for the defect's structures."]}}